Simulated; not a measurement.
{"formula": "LiCl5", "space_group": "Cm", "property": "band gap under pressure", "method": {"name": "r²SCAN+rVV10, from cells of slightly less and more volume with the shape and atoms relaxed, at 0 K", "program": "dft", "known_error": "In our tests of r²SCAN on nine mostly stiff crystals without moments, the gap's dE/d ln V was on average 1.0 eV from the measured one and its dE/dP 7 meV per GPa, though a soft crystal's error per GPa can be many times that."}, "notes": ["Its molecules, chains or layers are only weakly bound to one another, so the modulus, and any slope per GPa, is rough.", "The remaining notes are on the crystal's structure and ground state.", "The gap of a halide in r²SCAN+rVV10 is typically 25 to 35% too narrow, by our tests."], "caution": "Some of these results are doubtful; see the notes after them.", "values": {"gap_slope_with_pressure_meV_per_GPa": -154, "gap_slope_with_log_volume_eV": 1.76, "least_direct_gap_slope_with_log_volume_eV": 1.29, "hydrostatic_bulk_modulus_GPa": 11.4}, "structure": {"cell": {"a": 6.715, "b": 3.842, "c": 11.444, "beta": 98.04}, "sites": [["Li", "2a", 0, 0, 0], ["Cl", "2a", 0.2439, 0, 0.55], ["Cl", "2a", 0.4141, 0, 0.709], ["Cl", "2a", 0.44, 0, 0.3407], ["Cl", "2a", 0.5356, 0, 0.1779], ["Cl", "2a", 0.6567, 0, 0.9454]], "relaxed_in": "r²SCAN+rVV10", "starting_structure": "a calculated one from the Alexandria database"}, "ground_state": {"method": "r²SCAN+rVV10", "program": "dft", "energy_above_hull_meV_per_atom": 41, "band_gap_eV": 2.26, "magnetic_order": "none"}, "notes_on_the_results": {"notes": ["With 2% less and more volume (steps of 0.02 in ln V), and the shape and atoms relaxed, the pressure changes by +0.24 and −0.21 GPa, which is a bulk modulus of 11.4 GPa. Each 1% of volume changes a by 0.35%, b by 0.36% and c by 0.31%, and the angles too.", "The r²SCAN+rVV10 gap changes by −35 meV when squeezed and by +36 meV when stretched, so dE/d ln V is 1.76 eV and dE/dP is −153.8 meV per GPa.", "The least direct gap changes by −24 meV when squeezed and by +28 meV when stretched, so its dE/d ln V is 1.29 eV and its dE/dP is −113.4 meV per GPa.", "A small strain leads to a lower energy, so the structure may be unstable, and these results are for it with its symmetry kept.", "The remaining notes are on the crystal's structure and ground state.", "The crystal's relaxation moved far from the starting structure."]}, "run_times": {"this_property": ["r²SCAN+rVV10 relaxation in a fixed cell, 7 runs (6 atoms, 288 k-points): from 5 s (1 step) to 27 s (6 steps) on 16 vCPUs (Intel Xeon), summing to 1.8 min.", "r²SCAN+rVV10 single point with band energies, 3 runs (6 atoms, 72 k-points): from 11 s (bands at 43 k-points) to 12 s (bands at 50 k-points) on 4 vCPUs (Intel Xeon), summing to 35 s.", "Together these used 32 vCPU-minutes."]}}